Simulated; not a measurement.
{"formula": "C8H8HgN4S2", "space_group": "Fdd2", "property": "refractive index and optical absorption", "method": {"name": "r²SCAN+rVV10 by independent particles, moved to HSE06's gap, without excitons, local fields, phonons or spin–orbit coupling", "program": "dft", "known_error": "In our tests on 54 crystals with direct gaps over 1.2 eV, it missed the refractive index measured below the gap by 3% on average, while Abbe numbers were about a quarter too high, and absorption near the edge was often only half the measured."}, "notes": ["Local fields, which are strong in a molecule or a molecular ion, would lower the index most along its bonds, and can halve the birefringence. If p, d or f levels of Hg form a band edge, spin–orbit coupling mixes them, which can brighten a weak or forbidden transition, though not one that parity forbids.", "The onsets share the error of HSE06's gap. In our tests on 150 semiconductors to which it gave 1 to 4 eV, HSE06 missed the measured gap by 0.3 eV on average, and was up to about 1 eV too narrow in ionic ones.", "Coordinates of k are in the reciprocal axes of the conventional cell.", "The remaining notes are on the crystal's structure and ground state.", "The gap in r²SCAN+rVV10 is typically 20 to 30% too narrow, by our tests."], "values": {"refractive_index_at_long_wavelengths": 1.86, "electronic_permittivity": 3.47, "refractive_index_at_589_nm": 1.91, "refractive_index_at_589_nm_by_polarisation": {"along a": 1.86, "along b": 1.99, "along c": 1.89}, "birefringence_at_long_wavelengths": 0.131, "birefringence_at_589_nm": 0.135, "abbe_number": 23, "onset_of_direct_absorption_at_1_per_μm_eV": 4.06, "onset_above_band_gap_eV": 0.21, "onset_of_direct_absorption_at_10_per_μm_eV": 4.66, "direct_absorption_at_589_nm_per_μm": 0, "efficiency_of_an_ideal_solar_cell_0.5_μm_thick_by_direct_absorption_percent": 0.0}, "structure": {"cell": {"a": 12.653, "b": 21.055, "c": 8.245}, "sites": [["Hg", "8a", 0, 0, -0.0009], ["C", "16b", 0.0394, 0.0492, 0.5753], ["C", "16b", 0.041, 0.048, 0.4061], ["C", "16b", 0.049, 0.1738, 0.132], ["C", "16b", 0.0802, 0.1049, 0.6666], ["N", "8a", 0, 0, 0.3223], ["N", "8a", 0, 0, 0.6584], ["N", "16b", 0.0368, 0.128, 0.0544], ["H", "16b", 0.0198, 0.1229, 0.7491], ["H", "16b", 0.0752, 0.0868, 0.338], ["H", "16b", 0.1039, 0.1427, 0.5842], ["H", "16b", 0.1022, 0.341, 0.9913], ["S", "16b", 0.058, 0.2381, 0.2468]], "relaxed_in": "r²SCAN+rVV10", "starting_structure": "a measured one from the Crystallography Open Database"}, "ground_state": {"method": "r²SCAN+rVV10", "program": "dft", "energy_above_hull_meV_per_atom": 250, "magnetic_order": "none"}, "notes_on_the_results": {"notes": ["Every transition is moved up by 1.03 eV, which makes the least direct gap 3.94 eV, as in HSE06. The band gap in HSE06 is 3.85 eV, and without phonons nothing is absorbed between the two.", "The transition across r²SCAN+rVV10's least direct gap, at a point near k = (0.58, 0.17, 0), is weak: its Kane energy 2|p|²/m is 0.02 eV, as a mean over polarisations (0.01 along a, 0.01 along b and 0.03 along c). That is summed over the 2 transitions within about 0.03 eV of the lowest. The first transition at that point whose mean Kane energy is 1 eV or more lies 1.37 eV higher.", "The polarisations' onsets lie close together: their spread, from where one reaches 1 per μm to where all do, is 0.06 eV.", "Up to 11 eV, the mean ε₂, smoothed by 0.1 eV, has peaks of 2.8 at 4.9 eV, 3.9 at 5.5 eV, 4.4 at 7.1 eV and 5.1 at 8.0 eV."]}, "run_times": {"this_property": ["HSE06 single point with band energies (46 atoms, 3×3×3 k-mesh, bands at 6 k-points): 1.9 min on 16 vCPUs (Intel Xeon).", "r²SCAN+rVV10 single point with independent-particle optics (46 atoms, 45 k-points, 216 bands, k·p interpolation between the k-points): 39 s on 16 vCPUs (AMD EPYC).", "r²SCAN+rVV10 single point with independent-particle optics (46 atoms, 45 k-points, 1 k-point for the optics, 68 empty bands): 23 s on 16 vCPUs (AMD EPYC).", "Together these used 47 vCPU-minutes."]}}